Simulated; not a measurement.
{"formula": "La3Pa2UN6", "space_group": "C2/m", "property": "band gap", "method": {"name": "HSE06, without phonons or spin–orbit coupling", "program": "dft", "known_error": "In our tests HSE06 left no gap in two magnets that are measured to have one of about 1 eV or more."}, "notes": ["The calculation keeps the crystal's symmetry, so it could miss a gap that needs orbitals or charges to order, or atoms to pair.", "The remaining notes are on the crystal's structure and ground state.", "Few compounds of Pa have been made, so a missing competing phase is likelier than usual.", "A partly filled 5f shell has several states in r²SCAN, and a calculation can end in one that is up to 0.1 eV per atom above the lowest, with another gap and another ranking of the magnetic orders. In our tests, r²SCAN's volumes for metals with moments on uranium ran from 4% too small to 7% too large. In our tests against measurement, r²SCAN bound U₂N₃ too strongly, by 0.12 to 0.15 eV per atom, though it had UN's formation energy right.", "DFT can miss strong correlation in the 5f bands of protactinium and uranium, so the real states at the Fermi level may be quite different.", "r²SCAN can give a metal moments that are too large, or that the real one lacks, and can choose the wrong order."], "caution": "Some of these results are doubtful; see the notes after them.", "values": {"band_gap_eV": 0.0}, "structure": {"cell": {"a": 6.214, "b": 10.761, "c": 6.292, "beta": 109.31}, "sites": [["La", "2a", 0, 0, 0], ["La", "4g", 0, 0.333, 0], ["Pa", "4h", 0, 0.1663, 0.5], ["U", "2d", 0, 0.5, 0.5], ["N", "4i", 0.2333, 0, 0.6988], ["N", "8j", 0.232, 0.3329, 0.6972]], "relaxed_in": "r²SCAN", "starting_structure": "a calculated one from the Alexandria database"}, "ground_state": {"method": "r²SCAN", "program": "dft", "energy_above_hull_meV_per_atom": 5, "band_gap_eV": 0.0, "band_gap_with_spin_orbit_eV": 0.0, "magnetic_order": "antiferromagnetic"}, "notes_on_the_results": {"notes": ["HSE06's state is the lower of two that were found with the d or f orbitals filled differently, by 13 meV per atom.", "The remaining notes are on the crystal's structure and ground state.", "The ground state's moments on uranium are the spins alone, without the orbital moments that spin–orbit coupling brings. The real moments on uranium, and their order, may be quite different, and in many such metals they vanish."]}, "run_times": {"this_property": ["HSE06 single point with band energies, 2 runs (24 atoms, 60 k-points, bands at 15 k-points, spin-polarised): 46 to 72 min each on 32 vCPUs (Intel Xeon).", "PBEsol+U single point, with its SCF unconverged (24 atoms, 8 k-points, spin-polarised): 24 min on 4 vCPUs (Intel Xeon).", "PBEsol+U single point, 3 runs (24 atoms, 8 k-points, spin-polarised): 52 s to 22 min each on 4 vCPUs (Intel Xeon), summing to 24 min.", "PBEsol+U search for the lowest filling of the orbitals (24 atoms, 8 k-points, spin-polarised, light settings): 5.8 min on 4 vCPUs (Intel Xeon).", "Together these used 66 vCPU-hours."]}}